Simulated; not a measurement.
{"formula": "Ba4Sc3UO12", "space_group": "Im-3m", "property": "relaxed structure and formation energy", "method": {"name": "r²SCAN", "program": "dft", "known_error": "On compounds of Pa to Cm in our tests, with or without rVV10, it missed over 50 measured formation enthalpies by 0.07 to 0.08 eV per atom and 147 volumes by 2.2% on average. Its competing phases and elements may have used any of our builds. Put on one zero, their energies agreed within 0.13 meV per atom in nine of ten, but about one magnetic run in fifty ended in another state."}, "notes": ["A learned potential took the relaxation's first steps, and DFT finished it. No distortion of lower symmetry was looked for, except any that an order of spins or orbitals brings, so the crystal may be unstable against one.", "The values with spin–orbit coupling rest on a further run, with no atom moved and the spins started along c. All the others leave it out. With Pa to Cm we haven't tested the coupling's effect on the formation energy against measurement, and it can differ much between functionals and between programs.", "The hull is built from a list of measured and predicted phases of these elements, in the same method. Most of those were relaxed by a learned potential and then loosely by DFT, which in a few left the potential's cell as it was.", "In our tests the cohesive energies of 22 transition metals missed by 0.4 eV per atom on average, and a compound carries its elements' errors in proportion.", "In our tests the cohesive energies of Th to Cm missed by up to 1 eV per atom.", "The states at the Fermi level are averaged over about 0.1 eV.", "A label such as O1 counts that element's sites, in the structure's order.", "The formation energy is relative to bcc Ba, hcp Sc (ferromagnetic in r²SCAN, unlike the real metal; the moments lower that metal by about 40 meV per Sc atom), α-U and O₂ molecules.", "Our list of phases has no other structure of this formula, so none was compared.", "Uranium has no stable isotope, so this crystal is radioactive.", "Without a U, r²SCAN can turn an insulating oxide or halide with moments into a metal.", "r²SCAN can give a metal moments that are too large, or that the real one lacks, and can choose the wrong order."], "caution": "Some of these results are doubtful; see the notes after them.", "structure": {"cell": {"a": 8.409}, "sites": [["Ba", "8c", 0.25, 0.25, 0.25], ["Sc", "6b", 0, 0.5, 0.5], ["U", "2a", 0, 0, 0], ["O", "12d", 0.25, 0, 0.5], ["O", "12e", 0.2453, 0, 0]], "relaxed_in": "r²SCAN", "before_relaxation": {"source": "a calculated one from the Alexandria database", "space_group": "Im-3m", "cell": {"a": 8.489}, "sites": [["Ba", "8c", 0.25, 0.25, 0.25], ["Sc", "6b", 0, 0.5, 0.5], ["U", "2a", 0, 0, 0], ["O", "12d", 0.25, 0, 0.5], ["O", "12e", 0.2448, 0, 0]]}}, "values": {"formation_energy_eV_per_atom": -3.387, "energy_above_hull_meV_per_atom": 50, "cohesive_energy_eV_per_atom": 6.38, "band_gap_eV": 0.0, "states_at_fermi_level_per_eV_per_atom": 0.67, "unenhanced_sommerfeld_coefficient_mJ_per_K2_per_mol_of_atoms": 1.59, "density_g_per_cm3": 6.22, "volume_Å3_per_atom": 14.86, "magnetic_order": "ferromagnetic", "kind_of_order_is_decided_in_this_method": true, "net_moment_μB_per_formula_unit": 1.0, "formation_energy_with_spin_orbit_eV_per_atom": -3.403, "band_gap_with_spin_orbit_eV": 0.0, "states_at_fermi_level_with_spin_orbit_per_eV_per_atom": 0.65, "dimensions_of_bonding": 3, "is_polar": false, "nearest_neighbours_Å": {"U–O": 2.06, "Sc–O": 2.1, "Ba–O": 2.97}, "neighbours": {"Ba": "12 O at 2.97 Å [BaO₁₂ cuboctahedron]", "Sc": "6 O (4 at 2.10 and 2 at 2.14 Å) [ScO₆ octahedron]", "U": "6 O at 2.06 Å [UO₆ octahedron]", "O1": "2 Sc at 2.10 Å (180° apart) and 4 Ba at 2.97 Å", "O2": "1 U at 2.06 Å, 1 Sc at 2.14 Å and 4 Ba at 2.97 Å"}, "shortest_distances_of_other_pairs_Å": {"Ba–Sc": 3.64, "Ba–U": 3.64}, "lowest_mixture_of_other_formulas": [{"formula": "Ba3Sc2UO9", "space_group": "P-3m1", "share_of_atoms": 0.75, "formation_energy_eV_per_atom": -3.533, "structure_is_from": "Alexandria"}, {"formula": "BaSc2O4", "space_group": "C2/c", "share_of_atoms": 0.175, "formation_energy_eV_per_atom": -3.602, "structure_is_from": "the Materials Project"}, {"formula": "BaO2", "space_group": "I4/mmm", "share_of_atoms": 0.075, "formation_energy_eV_per_atom": -2.087, "structure_is_from": "the Materials Project"}], "energy_above_that_mixture_meV_per_atom": 50}, "notes_on_the_results": {"notes": ["Through its 12 O, Ba shares faces with 6 Ba, 6 Sc and 2 U, and corners with 12 Ba. Through its 6 O, Sc shares faces with 8 Ba, and corners with 4 Sc (Sc–O–Sc 180°) and 2 U. Through its 6 O, U shares faces with 8 Ba, and corners with 6 Sc.", "Its Fermi level lies less than 0.1 eV below a gap of about 1.5 eV, with 1 hole between them for every 20 atoms. A functional without exact exchange, or a high symmetry, can spread out a carrier that the real crystal traps."]}, "run_times": {"relaxation_and_ground_state": ["The learned potential PET-OMat, first guess at the structure, which DFT may not use (20 atoms): 7 s on 4 vCPUs (Intel Xeon).", "r²SCAN single point, 6 runs: from 8 s (20 atoms, 4×4×4 k-mesh, spin-polarised, light settings) to 54 s (40 atoms, 32 k-points, spin-polarised, light settings) on 4 vCPUs, summing to 2.1 min.", "r²SCAN single point, 2 runs (spin-polarised): 12 s (20 atoms, 7×7×7 k-mesh) and 36 s (40 atoms, 32 k-points, light settings) on 16 vCPUs (Intel Xeon).", "r²SCAN relaxation (20 atoms, 5×5×5 k-mesh, spin-polarised, 4 steps): 39 s on 16 vCPUs (Intel Xeon).", "r²SCAN single point with band energies, 3 runs (20 atoms, 7×7×7 k-mesh, spin-polarised): from 20 s (bands at 12 k-points) to 28 s (bands at 22 k-points) on 16 vCPUs (Intel Xeon), summing to 74 s.", "r²SCAN single point with density of states (20 atoms, 4×4×4 k-mesh, 8×8×8 k-mesh for the density of states, spin-polarised): 20 s on 16 vCPUs (Intel Xeon).", "r²SCAN+SOC single point with density of states (20 atoms, 4×4×4 k-mesh, 8×8×8 k-mesh for the density of states): 51 s on 16 vCPUs (Intel Xeon).", "Together these used 71 vCPU-minutes."]}}